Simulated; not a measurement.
{"material": "amorphous Si₆₇La₂₇Ba₆ oxide", "family": "optical oxide films and glasses", "design": {"base": "Si", "second": "La", "second_percent": 27, "third": "Ba", "third_percent": 6, "fourth": null, "fourth_percent": 0}, "nominal_atomic_percent": {"Ba": 2.14, "La": 9.63, "O": 64.35, "Si": 23.89}, "method": "One cell of this glass, which learned potentials quenched from the melt and DFT then relaxed. One cell's values scatter about the glass's. Springs kept the hot anions from pairing. So fast a quench leaves more disorder than a real glass has, and the composition may really crystallise or unmix. VASP then calculated the cells in r²SCAN+rVV10 at one k-point, without spin. A cell counts as relaxed if no force is over 0.15 eV/Å. A learned potential proposes how the ions follow a strain or a field, and directions in which it slides are pinned. That can leave one cell's modulus a fifth too high. The moduli are Voigt's averages, an upper bound. Neighbours are counted within 1.32 times the cation's usual distance to its three nearest anions, and their means are over the cations. The mean bond length averages each kind of bond's median. The formation energy is from the elements' crystals and molecules, whose runs had their own cutoff and k-meshes, with no correction. The electrons' responses are plain r²SCAN's. The spectrum is of independent electrons on a finer mesh, with the empty bands raised by HSE06's shift. Tauc's line is fitted where α is 30,000 to 200,000 per cm, and no gap is given where it ends well below the cells' lowest transitions. The index is at 633 nm, from ε∞ in a finite field, with that spectrum's dispersion.", "check_against_measurements": {"summary": "Against measurements on dense films and bulk glasses of oxides and oxynitrides, this method's mean error, and its root-mean-square error in a change, were: density 1% low and 5% (45 cases); Young's modulus 18% low and 21% (29 cases); index 1% high and 3% (34 cases); dielectric constant κ 3% low and 37% (76 cases); Tauc gap 13% low and 23% (31 cases, and 1 with no value). Over amorphous materials of all sorts, they were 1% high and 2% for 50 bond lengths, and 1% high and 13% for 53 coordination numbers. No formation energy or thermal conductivity was compared.", "properties": {"density": {"bar": "met", "least_change_taken_as_resolved": "12%"}, "Young's modulus": {"bar": "missed, with an error in a change of 21% (23% among films), against a bar of 11% and 64% for predicting no change", "least_change_taken_as_resolved": "26%"}, "refractive index": {"bar": "missed, with an error in a change of 4.1% among films, against a bar of 3.5% and 19% for predicting no change", "least_change_taken_as_resolved": "7%"}, "dielectric constant κ": {"bar": "missed, with an error in a change of 37% (45% among films), against a bar of 15% and 90% for predicting no change", "least_change_taken_as_resolved": "57%"}, "Tauc gap": {"bar": "missed, with an error in a change of 23%, against a bar of 9% and 39% for predicting no change", "least_change_taken_as_resolved": "26%"}, "mean bond length": {"bar": "missed, with an error in a change of 2.7% among films, against a bar of 2% and 22% for predicting no change", "least_change_taken_as_resolved": "4%"}, "mean coordination number": {"bar": "missed, with an error in a change of 13% (15% among films), against a bar of 10% and 69% for predicting no change", "least_change_taken_as_resolved": "17%"}}}, "atoms_in_the_cell": {"Ba": 2, "La": 10, "O": 65, "Si": 24}, "density_g_per_cm3": 3.779, "youngs_modulus_gpa": 59.655, "mean_coordination": 4.806, "mean_bond_length_angstrom": 2.034, "formation_energy_ev_per_atom": -3.217, "static_dielectric_constant": 10.098, "refractive_index": 1.68, "tauc_gap_ev": 6.47, "bulk_modulus_gpa": 45.59, "shear_modulus_gpa": 23.268, "electronic_dielectric_constant": 2.779, "hse06_gap_between_levels_at_gamma_ev": 5.814, "failures": [], "structure_from_the_learned_potential": {"cubic_cell_side_angstrom": 11.407, "positions_angstrom": {"Ba": [[8.585, 3.641, 0.281], [11.107, 8.938, 10.587]], "La": [[6.324, 9.973, 9.782], [3.797, 6.995, 9.661], [2.504, 10.219, 7.705], [8.299, 2.149, 7.72], [10.488, 8.946, 5.093], [2.59, 8.323, 2.622], [0.568, 1.848, 9.315], [9.098, 0.108, 2.51], [3.396, 2.298, 6.364], [4.796, 1.733, 2.069]], "O": [[3.966, 10.815, 9.594], [7.052, 6.983, 1.53], [9.012, 7.51, 6.173], [11.239, 3.069, 4.601], [3.119, 5.665, 2.426], [9.158, 5.932, 8.398], [8.752, 3.527, 4.743], [0.512, 0.249, 11.005], [1.51, 3.534, 6.723], [4.791, 8.643, 8.183], [6.62, 7.832, 4.04], [3.879, 11.002, 6.094], [7.016, 1.466, 3.114], [0.416, 5.912, 8.499], [3.236, 3.141, 3.408], [10.294, 9.422, 2.027], [9.055, 7.404, 3.135], [5.228, 2.897, 7.591], [7.031, 7.302, 7.941], [0.836, 4.968, 1.39], [3.617, 5.107, 5.071], [7.602, 5.239, 6.345], [6.262, 3.404, 4.878], [7.088, 3.217, 9.446], [2.202, 1.058, 8.001], [10.96, 1.765, 6.743], [0.131, 7.161, 2.812], [7.347, 5.411, 3.603], [4.954, 5.947, 0.431], [8.73, 1.043, 0.195], [5.653, 8.055, 10.836], [10.355, 0.102, 4.627], [10.078, 7.128, 0.585], [4.857, 4.517, 9.779], [5.091, 6.803, 6.319], [10.399, 4.288, 6.878], [6.461, 9.2, 6.231], [1.947, 9.814, 0.845], [4.7, 8.201, 1.889], [7.418, 1.176, 5.867], [0.511, 7.764, 6.495], [9.704, 2.374, 2.478], [9.881, 0.917, 9.159], [5.71, 3.447, 0.81], [1.268, 5.089, 3.984], [7.415, 0.533, 9.191], [5.414, 0.162, 0.239], [1.419, 0.841, 4.993], [2.719, 6.394, 7.229], [10.199, 4.855, 3.0], [10.445, 3.81, 9.454], [1.779, 8.108, 8.848], [4.575, 2.019, 9.974], [2.351, 6.777, 0.139], [3.064, 7.741, 4.864], [0.208, 10.587, 6.749], [1.167, 0.554, 2.228], [1.17, 9.822, 3.913], [3.12, 4.159, 0.265], [2.935, 0.915, 0.284], [8.721, 10.081, 10.37], [8.23, 9.937, 4.24], [5.024, 1.271, 4.616], [5.593, 10.196, 4.026], [3.315, 11.213, 3.45]], "Si": [[10.486, 4.995, 8.375], [11.386, 0.449, 5.796], [3.566, 6.578, 5.796], [1.253, 7.062, 7.679], [2.343, 5.418, 0.973], [5.512, 3.093, 9.143], [4.206, 0.582, 10.657], [1.61, 11.368, 0.733], [0.054, 3.271, 6.182], [5.604, 7.386, 0.901], [8.269, 6.531, 7.159], [7.52, 6.929, 3.08], [4.458, 11.123, 4.638], [1.645, 11.314, 3.649], [2.836, 4.645, 3.719], [7.457, 4.496, 4.919], [10.16, 7.825, 1.988], [5.814, 8.005, 7.106], [8.751, 0.284, 10.173], [6.833, 9.321, 4.642], [0.241, 5.518, 2.808], [6.629, 1.798, 4.649], [4.734, 4.411, 0.018], [9.96, 3.372, 3.665]]}}, "structure_relaxed_by_dft": {"cubic_cell_side_angstrom": 11.407, "positions_angstrom": {"Ba": [[8.572, 3.632, 0.279], [11.091, 8.931, 10.571]], "La": [[6.333, 9.967, 9.745], [3.794, 7.004, 9.679], [2.498, 10.238, 7.727], [8.296, 2.156, 7.707], [10.487, 8.939, 5.081], [2.589, 8.32, 2.615], [0.556, 1.861, 9.33], [9.102, 0.109, 2.513], [3.398, 2.314, 6.353], [4.793, 1.739, 2.078]], "O": [[3.977, 10.826, 9.593], [7.059, 7.0, 1.542], [8.993, 7.514, 6.155], [11.243, 3.074, 4.596], [3.135, 5.651, 2.438], [9.169, 5.954, 8.391], [8.751, 3.518, 4.747], [0.517, 0.223, 10.979], [1.515, 3.556, 6.705], [4.782, 8.636, 8.186], [6.629, 7.825, 4.062], [3.85, 10.964, 6.076], [7.004, 1.46, 3.119], [0.427, 5.906, 8.501], [3.22, 3.123, 3.434], [10.282, 9.423, 2.01], [9.066, 7.403, 3.14], [5.228, 2.889, 7.592], [7.03, 7.308, 7.944], [0.851, 4.944, 1.399], [3.618, 5.094, 5.086], [7.6, 5.228, 6.359], [6.257, 3.394, 4.893], [7.101, 3.227, 9.436], [2.202, 1.089, 8.003], [10.965, 1.77, 6.737], [0.131, 7.163, 2.788], [7.346, 5.405, 3.612], [4.962, 5.96, 0.434], [8.742, 1.03, 0.197], [5.646, 8.081, 10.851], [10.357, 0.091, 4.637], [10.065, 7.118, 0.572], [4.869, 4.524, 9.781], [5.097, 6.803, 6.313], [10.395, 4.287, 6.88], [6.457, 9.212, 6.239], [1.955, 9.805, 0.841], [4.707, 8.208, 1.913], [7.42, 1.16, 5.868], [0.497, 7.758, 6.497], [9.702, 2.374, 2.477], [9.871, 0.926, 9.147], [5.73, 3.455, 0.82], [1.27, 5.107, 3.989], [7.403, 0.546, 9.201], [5.421, 0.172, 0.258], [1.415, 0.844, 4.985], [2.723, 6.4, 7.229], [10.195, 4.864, 3.009], [10.434, 3.815, 9.455], [1.779, 8.111, 8.849], [4.587, 2.031, 9.992], [2.358, 6.767, 0.15], [3.071, 7.732, 4.852], [0.224, 10.592, 6.768], [1.155, 0.556, 2.21], [1.168, 9.825, 3.901], [3.143, 4.151, 0.277], [2.935, 0.908, 0.281], [8.717, 10.077, 10.341], [8.225, 9.942, 4.228], [5.016, 1.26, 4.63], [5.585, 10.189, 4.024], [3.311, 11.228, 3.433]], "Si": [[10.486, 5.002, 8.375], [11.392, 0.447, 5.803], [3.569, 6.574, 5.797], [1.254, 7.062, 7.679], [2.358, 5.405, 0.984], [5.52, 3.098, 9.143], [4.219, 0.588, 10.665], [1.613, 11.36, 0.721], [0.055, 3.276, 6.178], [5.608, 7.399, 0.915], [8.264, 6.534, 7.155], [7.526, 6.926, 3.095], [4.445, 11.114, 4.63], [1.641, 11.32, 3.633], [2.834, 4.639, 3.732], [7.454, 4.488, 4.93], [10.155, 7.823, 1.974], [5.812, 8.005, 7.105], [8.75, 0.288, 10.168], [6.831, 9.324, 4.645], [0.24, 5.519, 2.807], [6.62, 1.789, 4.658], [4.756, 4.42, 0.025], [9.96, 3.376, 3.665]]}}, "run_times": ["melt and quench on the learned potential PET-MAD-S 1.6 (with VASP's single points, to correct its pressure), 6 runs (98 to 104 atoms): 7,588 to 11,024 s each on 4 vCPUs (AMD EPYC).", "r²SCAN+rVV10 relaxation in VASP, 6 runs (98 to 104 atoms): 388 to 2,863 s each on 16 vCPUs (AMD EPYC).", "r²SCAN response to a field in VASP, 4 runs (101 to 104 atoms): 1,734 to 2,878 s each on 16 vCPUs (AMD EPYC).", "r²SCAN response to a field in VASP (again, by damped steps, as the Born charges had missed their sum rule) (101 atoms): 2,984 s on 16 vCPUs (AMD EPYC).", "r²SCAN+rVV10 force constants in VASP, 4 runs (101 to 104 atoms): 960 to 1,885 s each on 16 vCPUs (AMD EPYC).", "r²SCAN+rVV10 elastic constants in VASP, 6 runs (98 to 104 atoms): 964 to 1,851 s each on 16 vCPUs (AMD EPYC, Intel Xeon).", "HSE06 levels in VASP, 4 runs (101 to 104 atoms): 243 to 637 s each on 16 vCPUs (AMD EPYC).", "r²SCAN optical spectrum in VASP, 4 runs (101 to 104 atoms): 883 to 1,137 s each on 16 vCPUs (AMD EPYC)."]}